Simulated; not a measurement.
{"formula": "Ca4PtAgAu2", "space_group": "R-3m", "property": "Bader charges", "method": {"name": "r²SCAN, with Bader's analysis of the density", "program": "our DFT code", "known_error": "In our tests on over 100 crystals, our DFT code's and VASP's mean charges of an element differed by 0.01 e in the median, and by about 0.3 e at most, in perchlorates, where our DFT code's match a calculation with all the electrons."}, "notes": ["A Bader charge is not an oxidation state: in a salt it's usually smaller, and in an alloy it also counts how the atoms share the space.", "Our own script averages the atoms' charges, and gives any maximum of the density on a bond between two like atoms of a non-metal or metalloid to those atoms.", "Electrons between the atoms, as in an electride, count as an atom's unless the density has a maximum there.", "The values leave out spin–orbit coupling."], "structure": {"cell": {"a": 5.079, "c": 24.794}, "sites": [["Ca", "6c", 0, 0, 0.12], ["Ca", "6c", 0, 0, 0.3702], ["Pt", "3a", 0, 0, 0], ["Ag", "3b", 0, 0, 0.5], ["Au", "6c", 0, 0, 0.2452]], "relaxed_in": "r²SCAN", "starting_structure": "a calculated one from the Alexandria database"}, "values": {"mean_charges_e": {"Ca": 1.37, "Pt": -1.74, "Ag": -0.93, "Au": -1.41}, "mean_basin_volumes_Å3": {"Ca": 13.7, "Pt": 33.8, "Ag": 29.6, "Au": 33.2}}, "ground_state": {"method": "r²SCAN", "program": "our DFT code", "energy_above_hull_meV_per_atom": 39, "magnetic_order": "none"}, "run_times": {"this_property": ["Our DFT code, r²SCAN single point with Bader charges (8 atoms, 500 k-points): 15 s on 4 vCPUs (AMD EPYC)."]}}